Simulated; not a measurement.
{"subject": "Diffusion of P along the Σ11 (113)[1-10] symmetric tilt boundary of Al (fcc)", "series": ["Solutes and the host's own atoms diffusing along the Σ11 (113)[1-10] symmetric tilt boundary of Al (fcc), in which the moving element changes", "Diffusion of P along grain boundaries of Al (fcc), in which the boundary changes", "Diffusion of P along the Σ11 (113)[1-10] symmetric tilt boundary of metals, in which the host changes"], "method": "Plane-wave PAW r²SCAN, at a cutoff of 300 eV, with no spin–orbit coupling, zero-point energy, tunnelling or entropy. The periodic cell has 154 sites and one defect, 9.4 Å from its images. Its size is fixed, as are the atoms at its second boundary, 13.4 Å away. The perfect crystal's cell has 108 sites, and meshes that are about as dense. A learned potential proposed the defect's forms and the hops between them, some of several atoms at once, within about 4.5 Å of the boundary. An optimiser of ours then relaxed on r²SCAN's forces the forms that might be lowest, and the forms and saddles of the lowest routes, aiming at 0.03 eV/Å, on 4 k-points and with a Gaussian smearing of 0.25 eV. Those runs had no spin. Hops in which atoms pass from site to site in a ring round the cell were left out. Each relaxed hop was traced from end to end, in steps that move no atom by more than about 1 Å, so a short one may have no points but its ends and its top. No frequencies were calculated. Each energy is a single point on 24 k-points, with a search for lower electronic states, extrapolated from a smearing of 0.15 eV. There the program solves a few k-points and interpolates to the rest, and the search's trials take a coarser mesh. The other methods are such single points on r²SCAN's deciding structures, on 24 k-points, scaled to their own volume of Al: PBEsol (300 eV, lengths × 1.0048) and RPBE (300 eV, lengths × 1.0177). Lengths, charges and moments are r²SCAN's. A route is a chain of hops that carries P on without end, at least partly along the named direction, and its migration barrier is its highest point over that defect's lowest form. A guest and its vacancy or extra atom travel together, within about half the cell's width, so routes on which they part are left out. Each activation energy counts from the lowest state in its own cell, so where the boundary binds the mover it can have a higher one than the crystal and still carry more. An activation energy adds the cost of forming that defect from the lowest state of P in the same cell, with the host's atoms taken from or given to the perfect crystal.", "known_errors": "In random cases without a gap, a second search, twice as hard and on another potential, changed the easiest direction's value by 0.03 eV on average (2% of the mean value), and by over 0.1 eV in 4 of 32, and the other direction's by 0.02 eV on average (1% of the mean value), and by over 0.1 eV in 3 of 32. In tests, mostly of metals' grain boundaries, a new search in a cell of about twice the area changed the easiest direction's value by 0.15 eV on average (8% of the mean value), and by over 0.1 eV in 7 of 12, and the other direction's by 0.13 eV on average (6% of the mean value), and by over 0.1 eV in 3 of 11. One ordered boundary or interface at 0 K isn't a real one, which is more disordered and has many routes.", "lab_check": "This sort missed its lab check, of activation energies in metals. Differences between guests in one metal were off by 0.41 eV, or 148% of their measured size. Differences between metals' self-diffusion were off by 0.50 eV, or 54% of their measured size. Most guests' measurements are of the triple product, which includes segregation, and were compared with the route's top over the guest in the perfect crystal. The median of three of our higher-energy boundaries stood for a polycrystal. Each was taken in its easiest direction, though a real polycrystal needs the harder ones too.", "clean_boundary": {"method": "r²SCAN", "crystal": "fcc", "sigma": 11, "disorientation_deg": 50.48, "energy_J_m2": 0.238, "excess_volume_A": 0.19, "work_of_separation_J_m2": 1.95, "roomiest_hole_radius_A": 2.15, "roomiest_hole_radius_in_the_bulk_A": 2.0, "repeat_in_coincidence_cells": 1, "found_by": "A search of 2,033 trials on interatomic potentials, ranked by the learned PET-MAD, varied the grains' slide, the boundary's number of atoms and its repeat, at the crystal's composition. r²SCAN relaxed the lowest candidates, and this is the lowest of those that ended soundly, or the simplest that ties with it."}, "in_the_perfect_crystal": [{"defect": "P on a site", "searched": {"PET-MAD": {"starts": 5, "forms": 1}, "r²SCAN": {"forms": 1}}, "forms": [{"form": "A", "P": {"neighbours_A": {"Al": [2.76, 2.77, 2.79, 2.79, 2.8, 2.81, 2.81, 2.83, 2.84, 2.84, 2.87, 2.87]}, "next_atom_beyond_those_A": 3.94, "Voronoi_volume_A3": 15.8, "from_the_nearest_Al_site_A": 0.06}, "over_the_lowest_form_eV": {"r²SCAN": 0.0}}], "lowest_form_over_the_lowest_state_of_P_here_eV": {"r²SCAN": 0.0, "PBEsol": 0.0, "RPBE": 0.0}}, {"defect": "P in place of Al, with one Al vacancy", "searched": {"PET-MAD": {"starts": 22, "forms": 9, "paths": 57}, "r²SCAN": {"forms": 1, "paths": 2, "further_tops_looked_at": 2}}, "forms": [{"form": "A", "P": {"neighbours_A": {"Al": [2.63, 2.63, 2.63, 2.64, 2.83, 2.84, 2.97, 2.97, 2.97, 2.98, 3.12]}, "next_atom_beyond_those_A": 3.78, "Voronoi_volume_A3": 17.3, "from_the_nearest_Al_site_A": 0.31}, "emptiest_Al_site_before_it_was_emptied": {"neighbours_A": {"Al": [2.82, 2.82, 2.82, 2.82, 2.82, 2.82, 2.82, 2.82, 2.82, 2.82, 2.82, 2.82]}, "next_atom_beyond_those_A": 3.99, "Voronoi_volume_A3": 15.9}, "nearest_atom_to_that_site_now_A": 2.52, "P_to_that_A": 2.52, "over_the_lowest_form_eV": {"r²SCAN": 0.0}}], "lowest_form_over_the_lowest_state_of_P_here_eV": {"r²SCAN": 0.54, "PBEsol": 0.62, "RPBE": 0.48}, "main_hops": [{"hop": 1, "between_forms": ["A", "A"], "atoms_that_move_A": [["P", 2.21]], "P_at_the_top": {"neighbours_A": {"Al": [2.43, 2.43, 2.54, 2.55, 2.83, 2.84]}, "next_atom_beyond_those_A": 3.37, "Voronoi_volume_A3": 19.1}, "top_over_its_two_ends_eV": {"r²SCAN": [0.23, 0.23]}, "top_over_the_lowest_form_eV": {"r²SCAN": 0.23}}, {"hop": 2, "between_forms": ["A", "A"], "atoms_that_move_A": [["Al", 2.69]], "Al_at_the_top": {"neighbours_A": {"P": [2.48], "Al": [2.59, 2.61, 2.69]}, "next_atom_beyond_those_A": 2.99, "Voronoi_volume_A3": 20.1}, "top_over_its_two_ends_eV": {"r²SCAN": [0.69, 0.69]}, "top_over_the_lowest_form_eV": {"r²SCAN": 0.69}}], "lowest_route_in_any_direction": {"hops_in_a_repeat": 4, "repeat_A": 2.83, "highest_hop": 2, "migration_barrier_eV": {"r²SCAN": 0.69, "PBEsol": 0.53, "RPBE": 0.53}}}, {"defect": "P as an interstitial, or on a site beside an interstitial Al atom", "searched": {"PET-MAD": {"starts": 46, "forms": 3, "paths": 93}, "r²SCAN": {"forms": 1, "paths": 10, "further_tops_looked_at": 21}}, "forms": [{"form": "A", "P": {"neighbours_A": {"Al": [2.22, 2.35, 2.36, 2.37, 2.38]}, "next_atom_beyond_those_A": 2.76, "Voronoi_volume_A3": 13.2, "from_the_nearest_Al_site_A": 1.33}, "host_atoms_well_off_their_sites": 1, "over_the_lowest_form_eV": {"r²SCAN": 0.0}}], "lowest_form_over_the_lowest_state_of_P_here_eV": {"r²SCAN": 1.78, "PBEsol": 1.51, "RPBE": 1.32}, "main_hops": [{"hop": 1, "between_forms": ["A", "A"], "atoms_that_move_A": [["P", 2.82], ["Al", 0.85], ["Al", 0.85]], "P_at_the_top": {"neighbours_A": {"Al": [2.22, 2.22, 2.23, 2.27]}, "next_atom_beyond_those_A": 3.18, "Voronoi_volume_A3": 14.5}, "top_over_its_two_ends_eV": {"r²SCAN": [0.26, 0.26]}, "top_over_the_lowest_form_eV": {"r²SCAN": 0.26}}], "lowest_route_in_any_direction": {"hops_in_a_repeat": 1, "repeat_A": 2.83, "highest_hop": 1, "migration_barrier_eV": {"r²SCAN": 0.26, "PBEsol": 0.24, "RPBE": 0.18}}}], "at_the_boundary": [{"defect": "P on a site", "searched": {"PET-MAD": {"starts": 20, "forms": 5}, "r²SCAN": {"forms": 3}}, "forms": [{"form": "A", "P": {"height_A": 1.38, "neighbours_A": {"Al": [2.55, 2.56, 2.57, 2.64, 2.79, 2.8, 2.83, 2.83, 3.06, 3.24, 3.24]}, "next_atom_beyond_those_A": 3.77, "Voronoi_volume_A3": 16.1, "from_the_nearest_Al_site_A": 0.36}, "over_the_lowest_form_eV": {"r²SCAN": 0.0}}], "lowest_form_over_the_lowest_state_of_P_here_eV": {"r²SCAN": 0.0, "PBEsol": 0.0, "RPBE": 0.0}}, {"defect": "P in place of Al, with one Al vacancy", "searched": {"PET-MAD": {"starts": 103, "forms": 92, "paths": 546}, "r²SCAN": {"forms": 11, "paths": 10, "further_tops_looked_at": 12}}, "forms": [{"form": "A", "P": {"height_A": 0.69, "neighbours_A": {"Al": [2.47, 2.47, 2.52, 2.66, 2.66, 2.69, 3.0]}, "next_atom_beyond_those_A": 3.58, "Voronoi_volume_A3": 18.7, "from_the_nearest_Al_site_A": 1.6}, "emptiest_Al_site_before_it_was_emptied": {"height_A": 1.34, "neighbours_A": {"Al": [2.67, 2.79, 2.8, 2.8, 2.8, 2.8, 2.82, 2.82, 2.87, 2.9, 2.9]}, "next_atom_beyond_those_A": 3.89, "Voronoi_volume_A3": 16.5}, "nearest_atom_to_that_site_now_A": 1.62, "P_to_that_A": 1.62, "over_the_lowest_form_eV": {"r²SCAN": 0.0}}, {"form": "B", "P": {"height_A": 1.21, "neighbours_A": {"Al": [2.48, 2.48, 2.55, 2.72, 2.74, 2.84, 2.91]}, "next_atom_beyond_those_A": 3.15, "Voronoi_volume_A3": 17.5, "from_the_nearest_Al_site_A": 0.44}, "emptiest_Al_site_before_it_was_emptied": {"height_A": 0.0, "neighbours_A": {"Al": [2.82, 2.82, 2.87, 2.87, 2.87, 2.87, 2.87, 2.87, 2.9, 2.9, 2.9, 2.9]}, "next_atom_beyond_those_A": 4.03, "Voronoi_volume_A3": 17.0}, "nearest_atom_to_that_site_now_A": 2.57, "P_to_that_A": 2.57, "over_the_lowest_form_eV": {"r²SCAN": 0.28}}, {"form": "C", "P": {"height_A": 1.91, "neighbours_A": {"Al": [2.47, 2.49, 2.6, 2.6, 2.77, 2.84, 3.03]}, "next_atom_beyond_those_A": 3.24, "Voronoi_volume_A3": 17.9, "from_the_nearest_Al_site_A": 0.64, "Bader_charge_e": -2.06}, "emptiest_Al_site_before_it_was_emptied": {"height_A": 1.34, "neighbours_A": {"Al": [2.67, 2.79, 2.8, 2.8, 2.8, 2.8, 2.82, 2.82, 2.87, 2.9, 2.9]}, "next_atom_beyond_those_A": 3.89, "Voronoi_volume_A3": 16.5}, "nearest_atom_to_that_site_now_A": 2.32, "P_to_that_A": 2.32, "over_the_lowest_form_eV": {"r²SCAN": 0.32}}, {"form": "D", "P": {"height_A": 0.09, "neighbours_A": {"Al": [2.4, 2.45, 2.58, 2.72, 2.73, 2.96]}, "next_atom_beyond_those_A": 3.24, "Voronoi_volume_A3": 18.5, "from_the_nearest_Al_site_A": 0.76}, "emptiest_Al_site_before_it_was_emptied": {"height_A": 1.34, "neighbours_A": {"Al": [2.67, 2.79, 2.8, 2.8, 2.8, 2.8, 2.82, 2.82, 2.87, 2.9, 2.9]}, "next_atom_beyond_those_A": 3.89, "Voronoi_volume_A3": 16.5}, "nearest_atom_to_that_site_now_A": 2.24, "P_to_that_A": 2.24, "over_the_lowest_form_eV": {"r²SCAN": 0.35}}, {"form": "E", "P": {"height_A": 0.43, "neighbours_A": {"Al": [2.43, 2.53, 2.62, 2.67, 2.85, 2.9]}, "next_atom_beyond_those_A": 3.12, "Voronoi_volume_A3": 18.4, "from_the_nearest_Al_site_A": 0.6}, "emptiest_Al_site_before_it_was_emptied": {"height_A": 2.47, "neighbours_A": {"Al": [2.79, 2.8, 2.8, 2.82, 2.82, 2.84, 2.84, 2.84, 2.84, 2.85, 2.87, 2.87]}, "next_atom_beyond_those_A": 3.97, "Voronoi_volume_A3": 16.1}, "nearest_atom_to_that_site_now_A": 2.43, "P_to_that_A": 2.43, "over_the_lowest_form_eV": {"r²SCAN": 0.41}}, {"form": "F", "P": {"height_A": 1.93, "neighbours_A": {"Al": [2.48, 2.52, 2.56, 2.68, 2.69, 2.95, 2.95]}, "next_atom_beyond_those_A": 3.22, "Voronoi_volume_A3": 18.1, "from_the_nearest_Al_site_A": 0.59}, "emptiest_Al_site_before_it_was_emptied": {"height_A": 0.0, "neighbours_A": {"Al": [2.82, 2.82, 2.87, 2.87, 2.87, 2.87, 2.87, 2.87, 2.9, 2.9, 2.9, 2.9]}, "next_atom_beyond_those_A": 4.03, "Voronoi_volume_A3": 17.0}, "nearest_atom_to_that_site_now_A": 2.39, "P_to_that_A": 2.39, "over_the_lowest_form_eV": {"r²SCAN": 0.46}}], "lowest_form_over_the_lowest_state_of_P_here_eV": {"r²SCAN": 0.37, "PBEsol": 0.55, "RPBE": 0.38}, "main_hops": [{"hop": 1, "between_forms": ["D", "D"], "atoms_that_move_A": [["Al", 2.55], ["P", 1.14]], "P_at_the_top": {"height_A": 0.35, "neighbours_A": {"Al": [2.45, 2.56, 2.57, 2.59, 2.7, 2.8, 2.8]}, "next_atom_beyond_those_A": 3.14, "Voronoi_volume_A3": 16.2}, "top_over_its_two_ends_eV": {"r²SCAN": [0.18, 0.18]}, "top_over_the_lowest_form_eV": {"r²SCAN": 0.54}}, {"hop": 2, "between_forms": ["B", "B"], "atoms_that_move_A": [["Al", 2.82]], "Al_at_the_top": {"height_A": 0.06, "neighbours_A": {"P": [2.44], "Al": [2.61, 2.69, 2.7, 2.7, 2.89, 3.02, 3.06]}, "next_atom_beyond_those_A": 3.31, "Voronoi_volume_A3": 19.2}, "top_over_its_two_ends_eV": {"r²SCAN": [0.35, 0.35]}, "top_over_the_lowest_form_eV": {"r²SCAN": 0.63}}, {"hop": 3, "between_forms": ["E", "D"], "atoms_that_move_A": [["Al", 2.59], ["P", 1.07]], "P_at_the_top": {"height_A": 0.16, "neighbours_A": {"Al": [2.45, 2.47, 2.53, 2.56, 2.6, 2.83]}, "next_atom_beyond_those_A": 3.1, "Voronoi_volume_A3": 16.3, "Bader_charge_e": -2.28}, "top_over_its_two_ends_eV": {"r²SCAN": [0.4, 0.46]}, "top_over_the_lowest_form_eV": {"r²SCAN": 0.81}}, {"hop": 4, "between_forms": ["C", "F"], "atoms_that_move_A": [["Al", 2.93]], "Al_at_the_top": {"height_A": 0.45, "neighbours_A": {"P": [2.4], "Al": [2.5, 2.63, 2.69, 2.71, 2.92, 3.05]}, "next_atom_beyond_those_A": 3.19, "Voronoi_volume_A3": 19.1}, "top_over_its_two_ends_eV": {"r²SCAN": [0.6, 0.46]}, "top_over_the_lowest_form_eV": {"r²SCAN": 0.92}}], "lowest_route_along_[1-10]": {"hops_in_a_repeat": 4, "repeat_A": {"[1-10]": 2.82, "[33-2]": 0.0}, "highest_hop": 2, "migration_barrier_eV": {"r²SCAN": 0.63, "PBEsol": 0.5, "RPBE": 0.47}}, "lowest_route_along_[33-2]": {"hops_in_a_repeat": 8, "repeat_A": {"[1-10]": 1.41, "[33-2]": 4.68}, "highest_hop": 4, "migration_barrier_eV": {"r²SCAN": 0.92, "PBEsol": 0.75, "RPBE": 0.7}}}, {"defect": "P as an interstitial, or on a site beside an interstitial Al atom", "searched": {"PET-MAD": {"starts": 113, "forms": 14, "paths": 85}, "r²SCAN": {"forms": 4, "paths": 6, "further_tops_looked_at": 10}}, "forms": [{"form": "A", "P": {"height_A": 0.0, "neighbours_A": {"Al": [2.38, 2.39, 2.39, 2.4, 2.43, 2.44]}, "next_atom_beyond_those_A": 2.79, "Voronoi_volume_A3": 12.7, "from_the_nearest_Al_site_A": 2.13}, "over_the_lowest_form_eV": {"r²SCAN": 0.0}}, {"form": "B", "P": {"height_A": 0.01, "neighbours_A": {"Al": [2.31, 2.31, 2.34, 2.34, 2.69, 2.7]}, "next_atom_beyond_those_A": 3.52, "Voronoi_volume_A3": 15.0, "from_the_nearest_Al_site_A": 1.51}, "over_the_lowest_form_eV": {"r²SCAN": 0.12}}, {"form": "C", "P": {"height_A": 1.68, "neighbours_A": {"Al": [2.31, 2.36, 2.38, 2.44, 2.54, 2.76]}, "next_atom_beyond_those_A": 2.96, "Voronoi_volume_A3": 14.4, "from_the_nearest_Al_site_A": 1.03}, "Al_atom_farthest_off_a_site": {"height_A": 0.68, "neighbours_A": {"P": [2.31], "Al": [2.48, 2.56, 2.57, 2.6, 2.78, 2.81, 2.91]}, "next_atom_beyond_those_A": 3.18, "Voronoi_volume_A3": 14.8, "from_the_nearest_Al_site_A": 1.29}, "P_to_that_A": 2.31, "host_atoms_well_off_their_sites": 1, "over_the_lowest_form_eV": {"r²SCAN": 0.38}}], "lowest_form_over_the_lowest_state_of_P_here_eV": {"r²SCAN": 0.68, "PBEsol": 0.58, "RPBE": 0.53}, "main_hops": [{"hop": 1, "between_forms": ["A", "B"], "atoms_that_move_A": [["P", 2.86], ["Al", 0.83]], "P_at_the_top": {"height_A": 0.0, "neighbours_A": {"Al": [2.27, 2.3, 2.31, 2.35, 2.36]}, "next_atom_beyond_those_A": 3.12, "Voronoi_volume_A3": 14.3}, "top_over_its_two_ends_eV": {"r²SCAN": [0.53, 0.41]}, "top_over_the_lowest_form_eV": {"r²SCAN": 0.53}}, {"hop": 2, "between_forms": ["A", "C"], "atoms_that_move_A": [["P", 4.19], ["Al", 1.25]], "P_at_the_top": {"height_A": 1.37, "neighbours_A": {"Al": [2.23, 2.29, 2.29, 2.57, 2.59, 2.61]}, "next_atom_beyond_those_A": 2.95, "Voronoi_volume_A3": 13.7}, "top_over_its_two_ends_eV": {"r²SCAN": [0.79, 0.41]}, "top_over_the_lowest_form_eV": {"r²SCAN": 0.79}}], "lowest_route_along_[1-10]": {"hops_in_a_repeat": 2, "repeat_A": {"[1-10]": 2.82, "[33-2]": 0.0}, "highest_hop": 1, "migration_barrier_eV": {"r²SCAN": 0.53, "PBEsol": 0.47, "RPBE": 0.38}}, "lowest_route_along_[33-2]": {"hops_in_a_repeat": 2, "repeat_A": {"[1-10]": 1.41, "[33-2]": 4.68}, "highest_hop": 2, "migration_barrier_eV": {"r²SCAN": 0.79, "PBEsol": 0.71, "RPBE": 0.6}}}], "result": {"in the perfect crystal": {"carried_in_r²SCAN_by": "P in place of Al, with one Al vacancy", "activation_energy_eV": {"r²SCAN": 1.23, "PBEsol": 1.15, "RPBE": 1.01}}, "along [1-10]": {"carried_in_r²SCAN_by": "P in place of Al, with one Al vacancy", "activation_energy_eV": {"r²SCAN": 1.0, "PBEsol": 1.04, "RPBE": 0.85}}, "along [33-2]": {"carried_in_r²SCAN_by": "P in place of Al, with one Al vacancy", "activation_energy_eV": {"r²SCAN": 1.29, "PBEsol": 1.28, "RPBE": 1.08}}, "segregation_energy_eV_negative_if_bound": {"r²SCAN": -0.34, "PBEsol": -0.24, "RPBE": -0.26}, "easiest_top_over_the_lowest_state_in_the_perfect_crystal_eV": {"r²SCAN": 0.66, "PBEsol": 0.8, "RPBE": 0.59}, "easiest_direction_less_the_perfect_crystal_eV": {"r²SCAN": -0.23, "PBEsol": -0.11, "RPBE": -0.16}, "agreement": "The methods agree on the sign. In r²SCAN, PBEsol and RPBE the activation energy is lower along the boundary. They span 0.12 eV, or 52% of the largest.", "with_the_segregation_energy_counted": {"about": "That difference plus the segregation energy is the change in the activation energy of the flux of P, while it's dilute and in equilibrium with the perfect crystal. A strongly bound one soon fills its sites, and then gains less.", "easiest_direction_less_the_perfect_crystal_eV": {"r²SCAN": -0.57, "PBEsol": -0.35, "RPBE": -0.42}, "agreement": "The methods agree on the sign. In r²SCAN, PBEsol and RPBE that flux has a lower activation energy along the boundary. They span 0.22 eV, or 39% of the largest."}, "log10_rates": {"about": "The common logarithm of (kT/h) exp(−E/kT), per second, with that activation energy as E. The prefactor is assumed, and entropies and correlation are left out, so it may be off by a few powers of ten.", "at_100_C": {"easiest direction": {"r²SCAN": -0.6, "PBEsol": -1.2, "RPBE": 1.4, "spread": 2.6}, "perfect crystal": {"r²SCAN": -3.7, "PBEsol": -2.6, "RPBE": -0.8, "spread": 2.9}}, "at_400_C": {"easiest direction": {"r²SCAN": 5.7, "PBEsol": 5.4, "RPBE": 6.8, "spread": 1.4}, "perfect crystal": {"r²SCAN": 3.9, "PBEsol": 4.5, "RPBE": 5.6, "spread": 1.7}}}}, "structures": {"of": "P in place of Al, with one Al vacancy, at the boundary, relaxed in r²SCAN", "cell_A": [[9.8863, 4.6841, 0.0], [0.0, 9.3683, 0.0], [0.0, 0.0, 26.8784]], "boundary_at_z_A": 13.44, "symbols": "Al Al Al Al Al Al Al Al Al Al Al Al Al Al Al Al Al Al Al Al Al Al Al Al Al Al Al Al Al Al Al Al Al Al Al Al Al Al Al Al Al Al Al Al Al Al Al Al Al Al Al Al Al Al Al Al Al Al Al Al Al Al Al Al Al Al Al Al Al Al Al Al Al Al Al Al Al Al Al Al Al Al Al Al Al Al Al Al Al Al Al Al Al Al Al Al Al Al Al Al Al Al Al Al Al Al Al Al Al Al Al Al Al Al Al Al Al Al Al Al Al Al Al Al Al Al Al Al Al Al Al Al Al Al Al Al Al Al Al Al Al Al Al Al Al Al Al Al Al Al Al Al P", "lowest_form_A": [[2.12, 2.37, 0.0], [0.71, 0.22, 1.34], [0.71, 0.22, 25.54], [3.53, 7.05, 0.0], [2.12, 4.9, 1.34], [2.12, 4.9, 25.54], [4.94, 11.73, 0.0], [3.53, 9.59, 1.34], [3.53, 9.59, 25.54], [6.36, 7.05, 0.0], [4.94, 4.9, 1.34], [4.94, 4.9, 25.54], [7.77, 11.73, 0.0], [6.36, 9.59, 1.34], [6.36, 9.59, 25.54], [9.18, 7.05, 0.0], [7.77, 4.9, 1.34], [7.77, 4.9, 25.54], [10.59, 11.73, 0.0], [9.18, 9.59, 1.34], [9.18, 9.59, 25.54], [3.53, 2.77, 2.48], [2.12, 0.65, 3.72], [2.12, 3.2, 4.91], [0.71, 1.07, 6.14], [3.55, 3.63, 7.36], [2.12, 1.5, 8.55], [2.16, 4.05, 9.79], [0.71, 1.92, 10.98], [2.12, 2.3, 13.43], [3.48, 4.44, 14.68], [0.7, 1.91, 15.88], [2.13, 4.03, 17.14], [2.13, 1.48, 18.32], [3.54, 3.61, 19.54], [0.71, 1.06, 20.74], [2.12, 3.19, 21.96], [2.12, 0.64, 23.15], [3.53, 2.77, 24.41], [4.94, 7.46, 2.47], [3.53, 5.33, 3.73], [3.54, 7.88, 4.91], [2.13, 5.75, 6.14], [4.95, 8.3, 7.34], [3.54, 6.16, 8.57], [3.52, 8.76, 9.73], [2.14, 6.59, 10.98], [4.94, 9.13, 12.09], [3.53, 7.03, 13.41], [4.96, 9.13, 14.76], [2.15, 6.58, 15.86], [3.54, 8.71, 17.14], [3.54, 6.16, 18.32], [4.95, 8.3, 19.55], [2.13, 5.74, 20.74], [3.54, 7.87, 21.97], [3.53, 5.33, 23.15], [4.94, 7.45, 24.41], [6.36, 12.14, 2.47], [4.94, 10.02, 3.72], [4.95, 12.57, 4.92], [3.54, 10.44, 6.14], [6.35, 12.99, 7.35], [4.95, 10.86, 8.56], [4.94, 13.41, 9.87], [3.53, 11.31, 11.0], [4.96, 11.64, 13.39], [6.43, 13.8, 14.68], [3.55, 11.29, 15.88], [4.96, 13.41, 17.07], [4.95, 10.86, 18.31], [6.36, 12.98, 19.54], [3.54, 10.43, 20.73], [4.94, 12.56, 21.97], [4.94, 10.01, 23.15], [6.36, 12.13, 24.41], [7.77, 7.45, 2.47], [6.35, 5.33, 3.72], [6.35, 7.88, 4.91], [4.94, 5.76, 6.14], [7.76, 8.3, 7.32], [6.35, 6.16, 8.57], [6.36, 8.75, 9.73], [4.94, 6.64, 10.95], [7.8, 9.15, 12.1], [6.37, 7.03, 13.41], [7.78, 9.15, 14.76], [4.96, 6.58, 15.9], [6.37, 8.71, 17.14], [6.37, 6.16, 18.32], [7.78, 8.29, 19.55], [4.95, 5.74, 20.74], [6.36, 7.87, 21.97], [6.36, 5.33, 23.15], [7.77, 7.45, 24.4], [9.18, 12.14, 2.48], [7.77, 10.02, 3.72], [7.77, 12.56, 4.91], [6.36, 10.44, 6.14], [9.17, 12.99, 7.34], [7.77, 10.86, 8.55], [7.74, 13.41, 9.78], [6.37, 11.32, 11.0], [9.13, 13.83, 12.1], [7.78, 11.66, 13.43], [9.19, 13.81, 14.75], [6.36, 11.29, 15.88], [7.78, 13.39, 17.14], [7.77, 10.85, 18.32], [9.18, 12.98, 19.55], [6.36, 10.43, 20.74], [7.77, 12.56, 21.96], [7.77, 10.01, 23.15], [9.18, 12.14, 24.4], [10.6, 7.45, 2.47], [9.18, 5.33, 3.72], [9.18, 7.88, 4.91], [7.76, 5.75, 6.13], [10.6, 8.3, 7.34], [9.18, 6.17, 8.55], [9.19, 8.71, 9.73], [7.76, 6.59, 10.98], [10.65, 9.15, 12.1], [9.18, 6.99, 13.42], [10.61, 9.13, 14.75], [7.76, 6.58, 15.86], [9.19, 8.71, 17.14], [9.19, 6.17, 18.32], [10.6, 8.29, 19.55], [7.78, 5.74, 20.74], [9.18, 7.87, 21.97], [9.18, 5.33, 23.15], [10.59, 7.45, 24.4], [12.01, 12.14, 2.47], [10.59, 10.02, 3.72], [10.59, 12.57, 4.91], [9.18, 10.44, 6.14], [12.01, 12.99, 7.32], [10.6, 10.85, 8.55], [10.59, 13.4, 9.73], [9.18, 11.29, 10.98], [11.97, 13.84, 12.09], [10.62, 11.67, 13.42], [12.02, 13.84, 14.76], [9.21, 11.28, 15.88], [10.61, 13.4, 17.14], [10.6, 10.85, 18.32], [12.02, 12.98, 19.55], [9.19, 10.42, 20.74], [10.6, 12.56, 21.97], [10.59, 10.01, 23.15], [12.01, 12.13, 24.41], [4.96, 4.88, 12.75]], "top_of_the_easiest_route_A": [[2.12, 2.37, 0.0], [0.71, 0.22, 1.34], [0.71, 0.22, 25.54], [3.53, 7.05, 0.0], [2.12, 4.9, 1.34], [2.12, 4.9, 25.54], [4.94, 11.73, 0.0], [3.53, 9.59, 1.34], [3.53, 9.59, 25.54], [6.36, 7.05, 0.0], [4.94, 4.9, 1.34], [4.94, 4.9, 25.54], [7.77, 11.73, 0.0], [6.36, 9.59, 1.34], [6.36, 9.59, 25.54], [9.18, 7.05, 0.0], [7.77, 4.9, 1.34], [7.77, 4.9, 25.54], [10.59, 11.73, 0.0], [9.18, 9.59, 1.34], [9.18, 9.59, 25.54], [3.53, 2.77, 2.46], [2.12, 0.65, 3.71], [2.12, 3.2, 4.89], [0.7, 1.07, 6.12], [3.53, 3.62, 7.29], [2.11, 1.48, 8.52], [2.13, 4.05, 9.7], [0.7, 1.91, 10.97], [3.56, 4.4, 14.76], [0.75, 1.92, 15.87], [2.13, 4.04, 17.16], [2.12, 1.48, 18.36], [3.54, 3.61, 19.57], [0.71, 1.06, 20.76], [2.12, 3.19, 21.98], [2.12, 0.64, 23.16], [3.53, 2.77, 24.42], [4.94, 7.46, 2.47], [3.53, 5.33, 3.71], [3.53, 7.88, 4.89], [2.12, 5.76, 6.12], [4.95, 8.3, 7.3], [3.54, 6.17, 8.54], [3.53, 8.72, 9.7], [2.14, 6.6, 10.96], [4.93, 9.24, 12.11], [3.54, 7.06, 13.4], [4.92, 9.21, 14.77], [2.14, 6.55, 15.88], [3.54, 8.7, 17.16], [3.54, 6.16, 18.33], [4.95, 8.29, 19.57], [2.13, 5.75, 20.75], [3.54, 7.87, 21.98], [3.53, 5.32, 23.16], [4.94, 7.45, 24.41], [6.36, 12.14, 2.46], [4.94, 10.02, 3.71], [4.95, 12.57, 4.89], [3.53, 10.44, 6.11], [6.35, 13.0, 7.32], [4.96, 10.85, 8.5], [4.95, 13.43, 9.69], [3.56, 11.28, 10.85], [6.14, 13.78, 12.14], [3.06, 11.22, 13.5], [6.4, 13.84, 14.78], [3.57, 11.28, 16.05], [4.96, 13.42, 17.15], [4.97, 10.85, 18.37], [6.37, 12.99, 19.57], [3.54, 10.43, 20.76], [4.95, 12.56, 21.98], [4.94, 10.01, 23.16], [6.36, 12.14, 24.42], [7.77, 7.46, 2.46], [6.35, 5.34, 3.72], [6.36, 7.88, 4.89], [4.94, 5.75, 6.12], [7.77, 8.31, 7.33], [6.36, 6.18, 8.54], [6.35, 8.71, 9.73], [4.92, 6.62, 10.98], [7.78, 9.16, 12.12], [6.36, 7.02, 13.43], [7.74, 9.17, 14.77], [4.95, 6.61, 15.86], [6.36, 8.72, 17.16], [6.38, 6.18, 18.32], [7.77, 8.3, 19.56], [4.95, 5.74, 20.75], [6.36, 7.87, 21.98], [6.36, 5.33, 23.16], [7.77, 7.45, 24.41], [9.18, 12.14, 2.46], [7.77, 10.02, 3.71], [7.77, 12.57, 4.89], [6.37, 10.44, 6.12], [9.17, 12.99, 7.32], [7.76, 10.86, 8.55], [7.77, 13.42, 9.74], [6.37, 11.3, 10.96], [9.14, 13.83, 12.11], [7.71, 11.72, 13.42], [9.21, 13.85, 14.77], [6.36, 11.31, 15.9], [7.79, 13.42, 17.16], [7.78, 10.86, 18.33], [9.19, 12.98, 19.57], [6.37, 10.43, 20.76], [7.77, 12.56, 21.98], [7.77, 10.01, 23.16], [9.18, 12.13, 24.41], [10.59, 7.45, 2.47], [9.18, 5.33, 3.71], [9.18, 7.88, 4.9], [7.77, 5.76, 6.13], [10.6, 8.31, 7.32], [9.19, 6.18, 8.55], [9.18, 8.73, 9.75], [7.75, 6.58, 11.0], [10.78, 9.1, 12.14], [9.24, 7.03, 13.42], [10.56, 9.14, 14.78], [7.78, 6.61, 15.88], [9.18, 8.72, 17.16], [9.2, 6.17, 18.32], [10.6, 8.3, 19.57], [7.78, 5.75, 20.75], [9.18, 7.88, 21.98], [9.18, 5.33, 23.16], [10.59, 7.45, 24.41], [12.01, 12.14, 2.47], [10.59, 10.02, 3.72], [10.59, 12.57, 4.89], [9.19, 10.44, 6.13], [12.0, 12.99, 7.3], [10.58, 10.86, 8.53], [10.59, 13.39, 9.72], [9.2, 11.27, 10.99], [11.97, 13.83, 12.08], [10.59, 11.66, 13.42], [11.98, 13.75, 14.8], [9.2, 11.29, 15.89], [10.61, 13.4, 17.17], [10.61, 10.85, 18.33], [12.01, 12.98, 19.57], [9.19, 10.43, 20.75], [10.6, 12.56, 21.98], [10.6, 10.01, 23.16], [12.01, 12.13, 24.41], [3.48, 3.97, 12.35]]}, "run_times": ["search for forms and paths on the learned potential PET-MAD, 34 runs (107 to 155 atoms): 1 to 2,471 s each on 8 vCPUs (AMD EPYC 9755).", "search for forms and paths on the learned potential PET-MAD, 2 runs (153 to 155 atoms): 2,715 to 4,608 s each on 16 vCPUs (AMD EPYC 9755).", "force constants on the learned potential PET-MAD, from which DFT's optimiser starts, 17 runs (153 to 155 atoms): 57 to 367 s each on 8 vCPUs (AMD EPYC 9755).", "r²SCAN relaxations of forms, paths and saddles in the DFT code, 23 runs (153 to 155 atoms): 8 to 56 s each on one H100.", "r²SCAN single point, with a search for lower electronic states, in the DFT code, 22 runs (107 to 155 atoms): 12 to 32 s each on one H100.", "PBEsol stresses of the perfect crystal, for its lattice, in the DFT code (1 atoms): 4 s on 16 vCPUs (AMD EPYC).", "PBEsol single point, with a search for lower electronic states, in the DFT code, 12 runs (107 to 155 atoms): 11 to 18 s each on one H100.", "RPBE stresses of the perfect crystal, for its lattice, in the DFT code (1 atoms): 4 s on 16 vCPUs (AMD EPYC).", "RPBE single point, with a search for lower electronic states, in the DFT code, 12 runs (107 to 155 atoms): 11 to 18 s each on one H100.", "r²SCAN single point, with a search for lower electronic states, in the DFT code (154 atoms): 111 s on 16 vCPUs (AMD EPYC).", "PBEsol single point, with a search for lower electronic states, in the DFT code (154 atoms): 78 s on 16 vCPUs (AMD EPYC).", "RPBE single point, with a search for lower electronic states, in the DFT code (154 atoms): 84 s on 16 vCPUs (AMD EPYC).", "r²SCAN relaxations of forms, paths and saddles in the DFT code, 16 runs (107 to 109 atoms): 35 to 1,462 s each on 8 vCPUs (AMD EPYC 9755).", "r²SCAN single point, with a search for lower electronic states, in the DFT code (108 atoms): 95 s on 8 vCPUs (AMD EPYC).", "PBEsol single point, with a search for lower electronic states, in the DFT code (108 atoms): 39 s on 8 vCPUs (AMD EPYC).", "RPBE single point, with a search for lower electronic states, in the DFT code (108 atoms): 50 s on 8 vCPUs (AMD EPYC)."]}